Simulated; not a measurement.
{"formula": "K2CoNpO6", "space_group": "I4/mmm", "property": "orbital make-up of the electronic states", "method": {"name": "r²SCAN+U (U = 2.3 eV on Co and 1 eV on Np), with Löwdin's projections of the states", "program": "dft", "known_error": "We haven't tested it with a U on an f shell, and without a U another choice of orbitals often changes a share by 10 to 60% of itself, and typically moves a centre by 0.1 eV, or by 0.3 for an early metal's d and 0.7 for a metal's p."}, "notes": ["The DFT code projects the states on free atoms' orbitals, made orthogonal by Löwdin's method, and our own script averages over energy, so counts and shares are approximate.", "A shell's centre is the mean energy of the middle 80% of its filled states, over all its element's atoms, and its marks are the means around their 10% and 90% points. Its count includes its share of the bonds, so a formally empty shell has one too.", "What a shell has below the lowest energy that is counted, as in the 2s bands of N, O and F, is left out, so its count can be short.", "Energies are from the valence-band top, and states are counted down to −12 eV, or −17 for K 3p. A shell may have gaps between its marks, so its centre is a mean and needn't be a level. Weight in a distant band can pull a mark far out, and the centre too.", "The U lowers the filled states of the shell that it acts on and raises the empty ones, so these figures depend on its size.", "In reality the 5f states of Np are much changed by spin–orbit coupling and by correlation, which are left out, so their figures are only a rough guide.", "The shares of the highest filled and the lowest empty state are means over any states that are degenerate with them. Those within 0.3 eV can differ, since a flatter band nearby can outweigh that state.", "The rest of the states lies in shells that aren't named, such as most elements' outer s, or in no orbital, as between the atoms. Most metals' empty p shells aren't projected on, so their neighbours' counts and shares take in part of that weight.", "The d shell of Np is wide enough to take in part of the neighbours' states, so its weight in the filled states can be too high.", "The remaining notes are on the crystal's structure and ground state.", "The ground state's moments on neptunium are the spins alone, without the orbital moments that spin–orbit coupling brings. The real moments on neptunium, and their order, may be quite different, or they may vanish.", "In our tests on oxides, the gap in r²SCAN with a U missed measured ones by 0.5 eV on average, and was about as often too wide as too narrow.", "r²SCAN+U can choose the wrong magnetic order, or give one to a crystal that really has none."], "caution": "The crystal's structure or ground state is in some doubt; see the notes after the results.", "structure": {"cell": {"a": 5.584, "c": 9.385}, "sites": [["K", "4d", 0, 0.5, 0.25], ["Co", "2a", 0, 0, 0], ["Np", "2b", 0, 0, 0.5], ["O", "4e", 0, 0, 0.303], ["O", "8h", 0.2251, 0.2251, 0]], "relaxed_in": "r²SCAN+U (U = 2.3 eV on Co and 1 eV on Np)", "starting_structure": "a calculated one from the Alexandria database"}, "values": {"filled_shells": {"K 3p": {"electrons_per_atom": 6.0, "centre_eV": -12.09, "lower_mark_eV": -12.2, "upper_mark_eV": -12.0}, "Co 3d": {"electrons_per_atom": 6.7, "centre_eV": -4.85, "lower_mark_eV": -6.9, "upper_mark_eV": -1.8}, "Np 6d": {"electrons_per_atom": 1.7, "centre_eV": -3.67, "lower_mark_eV": -5.1, "upper_mark_eV": -2.0}, "Np 5f": {"electrons_per_atom": 3.6, "centre_eV": -1.87, "lower_mark_eV": -3.5, "upper_mark_eV": -0.6}, "O 2p": {"electrons_per_atom": 4.7, "centre_eV": -2.62, "lower_mark_eV": -4.7, "upper_mark_eV": -0.9}}, "shares_within_0.3_eV_of_the_valence_band_top_percent": {"O 2p": 96, "Np 5f": 2, "the rest": 1}, "shares_within_0.3_eV_of_the_conduction_band_bottom_percent": {"Co 3d": 56, "O 2p": 27, "Np 5f": 12, "Np 6d": 3, "the rest": 3}, "shares_of_the_highest_filled_state_percent": {"O 2p": 99}, "shares_of_the_lowest_empty_state_percent": {"Co 3d": 61, "O 2p": 19, "Np 5f": 18, "the rest": 3}}, "ground_state": {"method": "r²SCAN+U", "program": "dft", "energy_above_hull_meV_per_atom": 117, "magnetic_order": "antiferromagnetic"}, "notes_on_the_results": {"notes": ["The highest energy at which K 3p holds most of the states is −11.92 eV, and the next band begins 4.80 eV above that.", "The remaining notes are on the crystal's structure and ground state.", "The electrons with a U may settle in several states, and this is the lowest that a search found in this cell."]}, "run_times": {"this_property": ["r²SCAN+U single point with density of states (20 atoms, 100 k-points, 567-point k-mesh for the density of states, spin-polarised): 1.7 min on 16 vCPUs (Intel Xeon)."]}}